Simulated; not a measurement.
{"formula": "LaCo2Ge2", "space_group": "I4/mmm", "property": "surface energy and work function", "of": {"face": "(1 0 3)", "termination": "Co, with Ge at 0.43 Å beneath it as cut"}, "method": {"name": "r²SCAN on a slab", "program": "dft", "known_error": "In our r²SCAN tests on four faces of Fe and Ni, work functions were 0.25 to 1.0 eV too low, and Fe's mean surface energy matched measurement; other magnets' are untested."}, "notes": ["Those differ slightly, which adds to the error of any difference between the runs, and can by itself fail a check.", "The slab was started in the crystal's magnetic order, and no other was tried at the face.", "The surface stress is rough: in our test on one face of a metal, it went from 0.8 to 1.9 N/m with the mesh and the thickness.", "The moments are sizes, for each element's outermost atoms, however deep those lie. Each is within a sphere whose radius is about 0.4 of its atom's shortest bond, so a change in that bond at the face changes the value by that alone.", "The slab is bare and stoichiometric. A learned potential (PET-OMat) chose its cut and starting positions, from which r²SCAN relaxed it. A reconstruction may have been missed, and no other thickness was tried.", "The remaining notes are on the crystal's structure and ground state.", "r²SCAN can give a metal moments that are too large, or that the real one lacks, and can choose the wrong order."], "caution": "The crystal's structure or ground state is in some doubt; see the notes after the results.", "structure": {"cell": {"a": 4.141, "c": 10.112}, "sites": [["La", "2a", 0, 0, 0], ["Co", "4d", 0, 0.5, 0.25], ["Ge", "4e", 0, 0, 0.3621]], "relaxed_in": "r²SCAN", "starting_structure": "a calculated one from the Materials Project", "slab": {"atoms": 40, "thickness_A": 10.5, "surface_cell": {"a": 8.28, "b": 8.31, "gamma": 74.5}}}, "values": {"surface_energy_J_per_m2": 1.14, "work_function_eV": 3.89, "tensile_surface_stress_averaged_over_directions_N_per_m": 0.2, "outer_atoms_move_out_from_slab_middle_A": {"Co": -0.34}, "moment_within_spheres_of_topmost_atoms_μB": {"Co": 1.71}, "their_moment_within_spheres_in_the_crystal_μB": {"Co": 1.15}}, "ground_state": {"method": "r²SCAN", "program": "dft", "energy_above_hull_meV_per_atom": 0, "magnetic_order": "antiferromagnetic"}, "notes_on_the_results": {"notes": ["The cut breaks 18.1 La–Co (3.27 Å), 12.1 La–Ge (3.21 to 3.28 Å), 6.0 Co–Ge (2.36 Å), 3.0 Co–Co (2.89 Å) and 3.0 Ge–Ge (2.79 Å) bonds per nm², for the two new faces together.", "The remaining notes are on the crystal's structure and ground state.", "In its magnetic order, a distortion strains the crystal by up to 1.2%, which is averaged out in the structure that is given."]}, "run_times": {"this_property": ["The learned potential PET-OMat, first guess at the structure, which DFT may not use (10 atoms): 10 s on 4 vCPUs (AMD EPYC).", "The learned potential PET-OMat, screening and relaxations of candidate slabs, 3 runs (at most 96 atoms): from 47 s (1 face) to 3.1 min (12 faces) on 16 vCPUs (AMD EPYC), summing to 5.2 min.", "r²SCAN relaxation in a fixed cell, 4 runs (spin-polarised, cell with vacuum): from 65 s (30 atoms, 49 k-points, 5 steps) to 3.6 min (30 atoms, 35 k-points, 12 steps) on 16 vCPUs (AMD EPYC), summing to 10 min.", "r²SCAN single point, 8 runs (spin-polarised): from 62 s (10 atoms, 1,300 k-points) to 2.7 min (30 atoms, 100 k-points, cell with vacuum) on 16 vCPUs (AMD EPYC), summing to 14 min.", "r²SCAN single point (60 atoms, 35 k-points, spin-polarised, cell with vacuum): 6.2 min on 32 vCPUs (AMD EPYC).", "r²SCAN relaxation in a fixed cell (60 atoms, 20 k-points, spin-polarised, cell with vacuum, 7 steps): 3.5 h on 16 vCPUs (AMD EPYC).", "Together these used 68 vCPU-hours.", "These runs were for 5 cuts of its faces together."]}}